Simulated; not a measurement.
{"formula": "C17H11IN6", "space_group": "Cc", "property": "electric field gradients and quadrupole couplings", "method": {"name": "r²SCAN+rVV10", "program": "dft", "known_error": "In our tests on 74 crystals, 83 quadrupole couplings of various elements lay typically 10% from the measured ones, and within 25% four times in five, though small ones can be far off."}, "notes": ["The gradients are for atoms at rest. Vzz is the tensor's principal value of largest size. A coupling is the size of eQVzz/h, for the isotope's tabulated quadrupole moment Q (Stone, IAEA, INDC(NDS)-0833, 2021). A site's number counts its element's sites in the structure's order.", "Spin–orbit coupling is left out, which can move the gradients at and beside I. In our tests it moved some heavy elements' by next to nothing, and Bi's in Bi₂Se₃ by over half.", "Our tests had no ²H, and no ¹⁴N in a molecule. Where water or a CH₃, NH₃ or NH₄ group turns, a measured coupling is an average, and can be far smaller.", "The remaining notes are on the crystal's structure and ground state.", "With spin–orbit coupling a gap in r²SCAN+rVV10 is usually too narrow, so it needn't be nearer the real one than the gap without."], "caution": "The crystal's structure or ground state is in some doubt; see the notes after the results.", "structure": {"cell": {"a": 13.326, "b": 12.874, "c": 10.821, "beta": 113.48}, "sites": [["C", "4a", 0, -0.0092, 0], ["C", "4a", 0.0058, 0.0963, 0.9742], ["C", "4a", 0.0253, 0.3964, 0.7212], ["C", "4a", 0.0572, 0.0784, 0.4541], ["C", "4a", 0.105, 0.3916, 0.9667], ["C", "4a", 0.1176, 0.0403, 0.3848], ["C", "4a", 0.1193, 0.0664, 0.8654], ["C", "4a", 0.3113, 0.3097, 0.7431], ["C", "4a", 0.3363, 0.0944, 0.6908], ["C", "4a", 0.3654, 0.1749, 0.6209], ["C", "4a", 0.3538, 0.2255, 0.2117], ["C", "4a", 0.362, 0.2801, 0.6546], ["C", "4a", 0.3599, 0.1935, 0.0925], ["C", "4a", 0.4259, 0.2243, 0.4618], ["C", "4a", 0.4346, 0.196, 0.3334], ["C", "4a", 0.446, 0.326, 0.517], ["C", "4a", 0.4471, 0.1321, 0.0974], ["H", "4a", 0.0548, 0.1614, 0.4701], ["H", "4a", 0.071, 0.4368, 0.0258], ["H", "4a", 0.0948, 0.445, 0.734], ["H", "4a", 0.1675, 0.4357, 0.9495], ["H", "4a", 0.1623, 0.0923, 0.3463], ["H", "4a", 0.1664, 0.0985, 0.8126], ["H", "4a", 0.1373, 0.3187, 1.0188], ["H", "4a", 0.2868, 0.2723, 0.214], ["H", "4a", 0.2973, 0.2167, -0.0032], ["H", "4a", 0.4503, 0.4652, 0.0527], ["H", "4a", 0.4554, 0.1061, 0.0068], ["N", "4a", 0.0178, 0.3653, 0.8361], ["N", "4a", 0.0651, 0.1338, 0.909], ["N", "4a", 0.2693, 0.3295, 0.8152], ["N", "4a", 0.3112, 0.0315, 0.7492], ["N", "4a", 0.3915, 0.1491, 0.5184], ["N", "4a", 0.4073, 0.3533, 0.608], ["I", "4a", 0.1343, 0.3398, 0.3439]], "relaxed_in": "r²SCAN+rVV10", "starting_structure": "a measured one from the Crystallography Open Database"}, "values": {"sites": {"C1": {"Vzz_1e21_V_per_m2": 3.26, "asymmetry": 0.14}, "C2": {"Vzz_1e21_V_per_m2": 2.18, "asymmetry": 0.58}, "C3": {"Vzz_1e21_V_per_m2": -3.72, "asymmetry": 0.63}, "C4": {"Vzz_1e21_V_per_m2": 3.86, "asymmetry": 0.02}, "C5": {"Vzz_1e21_V_per_m2": 4.32, "asymmetry": 0.18}, "C6": {"Vzz_1e21_V_per_m2": 3.59, "asymmetry": 0.04}, "C7": {"Vzz_1e21_V_per_m2": 3.14, "asymmetry": 0.62}, "C8": {"Vzz_1e21_V_per_m2": -3.47, "asymmetry": 0.04}, "C9": {"Vzz_1e21_V_per_m2": -3.35, "asymmetry": 0.02}, "C10": {"Vzz_1e21_V_per_m2": -1.35, "asymmetry": 0.76}, "C11": {"Vzz_1e21_V_per_m2": 2.91, "asymmetry": 0.34}, "C12": {"Vzz_1e21_V_per_m2": -1.48, "asymmetry": 0.78}, "C13": {"Vzz_1e21_V_per_m2": 4.34, "asymmetry": 0.08}, "C14": {"Vzz_1e21_V_per_m2": 2.17, "asymmetry": 0.42}, "C15": {"Vzz_1e21_V_per_m2": -2.78, "asymmetry": 0.55}, "C16": {"Vzz_1e21_V_per_m2": 2.89, "asymmetry": 0.5}, "C17": {"Vzz_1e21_V_per_m2": 3.07, "asymmetry": 0.18}, "H1": {"Vzz_1e21_V_per_m2": 2.78, "asymmetry": 0.03, "isotope": "2H", "quadrupole_coupling_size_MHz": 0.192, "highest_NQR_line_MHz": 0.145}, "H2": {"Vzz_1e21_V_per_m2": 2.78, "asymmetry": 0.08, "isotope": "2H", "quadrupole_coupling_size_MHz": 0.192, "highest_NQR_line_MHz": 0.148}, "H3": {"Vzz_1e21_V_per_m2": 2.74, "asymmetry": 0.12, "isotope": "2H", "quadrupole_coupling_size_MHz": 0.189, "highest_NQR_line_MHz": 0.148}, "H4": {"Vzz_1e21_V_per_m2": 2.74, "asymmetry": 0.12, "isotope": "2H", "quadrupole_coupling_size_MHz": 0.189, "highest_NQR_line_MHz": 0.148}, "H5": {"Vzz_1e21_V_per_m2": 2.82, "asymmetry": 0.03, "isotope": "2H", "quadrupole_coupling_size_MHz": 0.195, "highest_NQR_line_MHz": 0.148}, "H6": {"Vzz_1e21_V_per_m2": 2.8, "asymmetry": 0.06, "isotope": "2H", "quadrupole_coupling_size_MHz": 0.194, "highest_NQR_line_MHz": 0.148}, "H7": {"Vzz_1e21_V_per_m2": 2.73, "asymmetry": 0.08, "isotope": "2H", "quadrupole_coupling_size_MHz": 0.189, "highest_NQR_line_MHz": 0.145}, "H8": {"Vzz_1e21_V_per_m2": 2.71, "asymmetry": 0.08, "isotope": "2H", "quadrupole_coupling_size_MHz": 0.187, "highest_NQR_line_MHz": 0.144}, "H9": {"Vzz_1e21_V_per_m2": 2.79, "asymmetry": 0.05, "isotope": "2H", "quadrupole_coupling_size_MHz": 0.193, "highest_NQR_line_MHz": 0.147}, "H10": {"Vzz_1e21_V_per_m2": 2.88, "asymmetry": 0.05, "isotope": "2H", "quadrupole_coupling_size_MHz": 0.199, "highest_NQR_line_MHz": 0.151}, "H11": {"Vzz_1e21_V_per_m2": 2.82, "asymmetry": 0.08, "isotope": "2H", "quadrupole_coupling_size_MHz": 0.195, "highest_NQR_line_MHz": 0.15}, "N1": {"Vzz_1e21_V_per_m2": -2.52, "asymmetry": 0.23, "isotope": "14N", "quadrupole_coupling_size_MHz": 1.24, "highest_NQR_line_MHz": 1.0}, "N2": {"Vzz_1e21_V_per_m2": -9.53, "asymmetry": 0.3, "isotope": "14N", "quadrupole_coupling_size_MHz": 4.71, "highest_NQR_line_MHz": 3.88}, "N3": {"Vzz_1e21_V_per_m2": -8.54, "asymmetry": 0.05, "isotope": "14N", "quadrupole_coupling_size_MHz": 4.22, "highest_NQR_line_MHz": 3.22}, "N4": {"Vzz_1e21_V_per_m2": -8.69, "asymmetry": 0.11, "isotope": "14N", "quadrupole_coupling_size_MHz": 4.3, "highest_NQR_line_MHz": 3.34}, "N5": {"Vzz_1e21_V_per_m2": -10.2, "asymmetry": 0.32, "isotope": "14N", "quadrupole_coupling_size_MHz": 5.02, "highest_NQR_line_MHz": 4.17}, "N6": {"Vzz_1e21_V_per_m2": -9.9, "asymmetry": 0.31, "isotope": "14N", "quadrupole_coupling_size_MHz": 4.89, "highest_NQR_line_MHz": 4.04}, "I": {"Vzz_1e21_V_per_m2": -3.67, "asymmetry": 0.26, "Vzz_axis": "at 55° to the line to its nearest atom, an H", "isotope": "127I", "quadrupole_coupling_size_MHz": 61.1, "highest_NQR_line_MHz": 18.1}}}, "ground_state": {"method": "r²SCAN+rVV10", "program": "dft", "energy_above_hull_meV_per_atom": 308, "magnetic_order": "none"}, "notes_on_the_results": {"notes": ["By Löwdin's projections, I's p orbital along the axis of Vzz holds 1.93 electrons, and the two across it 1.91 each on average. These counts move charge from anions to cations, so they compare only between sites with like neighbours, and to about 0.03 electron. In our tests an imbalance of under 0.2 electron followed the gradient poorly.", "The remaining notes are on the crystal's structure and ground state.", "Its volume ends 6% smaller than in the measured structure from which it began. The calculation leaves out thermal and zero-point expansion.", "In our tests on crystals of molecules, so narrow a gap in r²SCAN+rVV10 was typically 25 to 40% narrower than HSE06's, which may itself be too narrow."]}, "run_times": {"this_property": ["r²SCAN+rVV10 single point with electric field gradients (70 atoms, 45 k-points): 61 s on 16 vCPUs (Intel Xeon).", "r²SCAN+rVV10 single point (70 atoms, 45 k-points): 72 s on 16 vCPUs (Intel Xeon).", "Together these used 35 vCPU-minutes."]}}